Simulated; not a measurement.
{"formula": "K2PtAs2Se6", "space_group": "P-3", "property": "spin–orbit splittings at the band edges", "method": {"name": "r²SCAN with spin–orbit coupling", "program": "dft", "known_error": "In our tests on 11 semiconductors with no atom heavier than tellurium, r²SCAN's split-off energies were typically 5% under the measured ones (in Carrier and Wei, arXiv:cond-mat/0403409), while its gaps are usually too narrow, and its spin splittings have had only one test against measurement (Sakano et al., arXiv:1205.3005)."}, "notes": ["The bands, and so the gap, were made self-consistent with spin–orbit coupling, with no atom moved.", "The crystal has an inversion, which with time reversal keeps every level twofold, so no band's spins are split.", "Coordinates of k are in the reciprocal axes of the conventional cell."], "caution": "The crystal's structure or ground state is in some doubt; see the notes after the results.", "structure": {"cell": {"a": 6.823, "c": 7.28}, "sites": [["K", "2d", "1/3", "2/3", 0.4119], ["Pt", "1a", 0, 0, 0], ["As", "2d", "1/3", "2/3", 0.9598], ["Se", "6g", 0.0986, 0.3267, 0.7869]], "relaxed_in": "r²SCAN+rVV10", "starting_structure": "a calculated one, made by putting other elements into a structure from the Materials Project or the Crystallography Open Database and relaxing it with the learned potential PET-OMat"}, "values": {"r²SCAN_gap_without_the_coupling_eV": 0.81, "r²SCAN_gap_with_the_coupling_eV": 0.82, "valence_top_at": "near k = (0.08, 0.04, 0.5)", "conduction_bottom_at": "L", "valence_spin_splitting_meV": 0, "valence_spin_splitting_coefficient_α_eV_Å": 0, "conduction_spin_splitting_meV": 0, "conduction_spin_splitting_coefficient_α_eV_Å": 0}, "ground_state": {"method": "r²SCAN+rVV10", "program": "dft", "energy_above_hull_meV_per_atom": 20, "magnetic_order": "none"}, "notes_on_the_results": {"notes": ["Without the coupling, neither edge is a threefold level that lies clear of the other bands, so no split-off energy is given.", "The remaining notes are on the crystal's structure and ground state.", "At its size, the gap in r²SCAN+rVV10 is typically 20 to 40% too narrow, by our tests, and can be under half the real one."]}, "run_times": {"this_property": ["r²SCAN single point, 2 runs (11 atoms): 8 s (4×4×4 k-mesh) and 11 s (150 k-points) on 4 vCPUs.", "r²SCAN single point with band energies, 3 runs (11 atoms, 96 k-points): from 11 s (bands at 30 k-points) to 35 s (bands at 105 k-points) on 4 vCPUs, summing to 71 s.", "r²SCAN+SOC single point with band energies (11 atoms, 4×4×4 k-mesh, with a search for the band edges over many further k-points): 19 s on 16 vCPUs (Intel Xeon).", "Together these used 11 vCPU-minutes."]}}